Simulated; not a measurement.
{"formula": "Mg8Pt2Zn", "space_group": "Immm", "property": "plasma frequency and Fermi velocity", "method": {"name": "r²SCAN", "program": "The DFT code and BoltzTraP2 26.3.1", "known_error": "In our tests on 28 metals, its plasma frequencies missed the measured ones by 13% in the median and were mostly too high, most of all in the magnets Fe and FeSn, at 1.7 and 2.6 times the measured."}, "notes": ["BoltzTraP2 interpolated the bands from 1151 irreducible k-points. The sums over the Fermi surface are at 300 K, without spin–orbit coupling. The plasma frequency is Drude's, unscreened. All electrons are taken to have one mean free path λ, which isn't calculated. Correlations that make electrons heavier are left out."], "values": {"plasma_frequency_eV": 5.44, "rms_fermi_velocity_1e5_m_per_s": 7.87, "resistivity_times_mean_free_path_1e-16_ohm_m2": 14.0, "lowest_plasma_frequency_eV": 4.63, "highest_plasma_frequency_eV": 6.32, "resistivity_times_mean_free_path_along_best_axis_1e-16_ohm_m2": 11.0, "resistivity_times_mean_free_path_along_worst_axis_1e-16_ohm_m2": 17.5}, "structure": {"cell": {"a": 4.427, "b": 7.353, "c": 12.602}, "sites": [["Mg", "4g", 0, 0.313, 0], ["Mg", "4i", 0, 0, 0.1484], ["Mg", "8l", 0, 0.216, 0.3384], ["Pt", "4j", 0.5, 0, 0.3084], ["Zn", "2b", 0, 0.5, 0.5]], "relaxed_in": "r²SCAN", "starting_structure": "a calculated one from the Alexandria database"}, "ground_state": {"method": "r²SCAN", "program": "dft", "energy_above_hull_meV_per_atom": 37, "magnetic_order": "none"}, "notes_on_the_results": {"notes": ["The plasma frequency is 6.32 eV along a, 5.23 along b and 4.63 along c, with a root mean square of 5.44. On their own k-mesh, these sums have 0.34 states per eV and atom at the Fermi level.", "The resistivity times λ is 11.0 × 10⁻¹⁶ Ω m² along a, 14.9 along b and 17.5 along c, with a harmonic mean of 14.0."]}, "run_times": {"this_property": ["r²SCAN single point with band energies, 7 runs (11 atoms, 240 k-points): from 7 s (bands at 77 k-points) to 24 s (bands at 1,151 k-points) on 16 vCPUs (AMD EPYC), summing to 1.9 min.", "BoltzTraP2, band interpolation and Boltzmann transport, 4 runs (11 atoms, 5 bands): from 6 s (77 irreducible k-points) to 12 s (1,151 irreducible k-points) on 4 vCPUs (AMD EPYC), summing to 32 s.", "Together these used 32 vCPU-minutes."]}}